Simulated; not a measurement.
{"formula": "Er2Mg3Ru", "space_group": "P4/mmm", "property": "optical response and colour of a metal", "method": {"name": "r²SCAN", "program": "our DFT code", "known_error": "In our tests on 21 metals, its reflectance near 633 nm missed the measured one by 4 percentage points in the median, but by 19 to 28 in copper, TiN and AuAl₂, and in an earlier test by 38 in VN."}, "notes": ["The spectrum is that of independent particles, without local fields or spin–orbit coupling. The free electrons' damping isn't calculated, but taken as 0.1 eV. The transitions between bands are smeared by 0.1 eV, and their lifetimes, which would smooth peaks and dips, are left out.", "A reflectance is a flat surface's at normal incidence, and the colour is that of its mirror reflection in daylight. They and ε are means over polarisations. The film is free-standing and has that mean ε, and the sunlight is AM1.5G. The sphere is far smaller than the wavelength, and a value for a range is a mean over photon energy.", "The 4f electrons of Er are held in the core, so every transition from or to them is missing.", "The lowest plasmon is taken as the first energy at which ε₁ rises through zero with an ε₂ under 2, or under 5 if that zero is sharp. The strongest peak of energy loss can lie far higher. Over 8 eV ε₁ often grazes zero, so the plasmon can be many eV wide, and another zero could have counted. Its energy hasn't been tested against measurement.", "The remaining notes are on the crystal's structure and ground state.", "Er is calculated as trivalent, with its 4f electrons held in the core, so their moment and levels are left out. Its PAW file is pslibrary's, regenerated with an added f projector that was set by agreement with VASP."], "values": {"unscreened_plasma_energy_of_free_electrons_eV": 4.91, "polarisation_of_plasmon_and_onset": "none, as they are those of the mean ε", "lowest_plasmon_eV": 12.39, "interband_onset_eV": null, "reflectance_percent": {"450 nm": 65, "550 nm": 66, "633 nm": 68, "650 nm": 68}, "permittivity_at_633_nm": {"ε1": -12, "ε2": 22}, "interband_ε2": {"0.5 eV": 33, "0.75 eV": 27, "1 eV": 38, "1.25 eV": 36, "1.5 eV": 38, "2 eV": 21, "3 eV": 9.5, "5 eV": 5.6}, "plasmonic_quality_−ε1/ε2_at_633_nm": 0.58, "colour_CIELAB": {"L*": 85, "a*": 1, "b*": 1, "C*": 2}, "sunlight_absorbed_by_an_opaque_piece_percent": 33, "daylight_through_a_10_nm_film_percent": 23, "width_of_hyperbolic_range_eV": 0.0, "absorption_of_a_small_sphere_in_water_um2_per_um3": {"400 to 700 nm": 17, "700 to 1350 nm": 3.9}, "mean_interband_ε2_from_800_to_2500_nm": 34}, "structure": {"cell": {"a": 3.357, "c": 12.263}, "sites": [["Er", "2g", 0, 0, 0.3675], ["Mg", "1a", 0, 0, 0], ["Mg", "2h", 0.5, 0.5, 0.1627], ["Ru", "1d", 0.5, 0.5, 0.5]], "relaxed_in": "r²SCAN", "starting_structure": "a calculated one from the Materials Project"}, "ground_state": {"method": "r²SCAN", "program": "our DFT code", "energy_above_hull_meV_per_atom": 0, "magnetic_order_without_4f_moments": "none"}, "notes_on_the_results": {"notes": ["The free electrons' plasma energy is 4.91 eV (4.9 across c and 5.0 along c). The mean ε₁ first rises through zero at 0.93 eV, but with an ε₂ of 38 that is too damped to count as a plasmon. The lowest zero that is sharp, or has little loss, is the plasmon at 12.39 eV.", "Up to 8 eV, the mean ε₂ of the transitions between bands has a local peak of 39 at 1.1 eV. It is already over 1 at 0.3 eV, the lowest energy that is looked at, so no onset is given. A clear window, in which it stays under 1 just above the plasmon, is looked for only where the plasmon lies under 5 eV.", "At 633 nm, depending on the polarisation, it reflects 67% across c and 70% along c, a contrast of 3 points.", "The absorption of a small sphere of it in water has no strong, clear peak between 0.5 and 5 eV, but rises to 95 μm² per μm³ by 5 eV. The sphere's plasmon needs ε₁ near −3.5 and a small ε₂.", "From 1.04 eV to 1.48 eV, ε₁ is negative for one polarisation and positive for another, and that is the widest of several such stretches. But to count as hyperbolic it has to be larger in size than ε₂ in both, and no such range is 0.05 eV wide. Within that stretch it comes nearest at 1.36 eV, where ε is −8.1 + 35i across c and 6.0 + 37i along c."]}, "run_times": {"this_property": ["Our DFT code, r²SCAN single point with independent-particle optics (6 atoms, 486 k-points, 55 empty bands): 8.6 min on 4 vCPUs (AMD EPYC)."]}}